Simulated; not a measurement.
{"series": "HfO2, in a cell of 32 formula units, as a film at +2% strain", "what_changes": "the film's plane", "about": "These values are gathered from the members' own records, and the series may have further members that aren't given here. A pair of members is compared in the methods that have both. The methods disagree on it if two put it in opposite orders, each by more than any stated margin, and it's otherwise too close to tell if one is within that margin. Signs are counted likewise. A percentage is null where the mean size is within the margin. Agreement between methods doesn't show that they're right.", "quantities": [{"quantity": "the monoclinic (P2₁/c) phase's energy over that of the polar phase in the film's named orientation, in meV per formula unit"}, {"quantity": "the tetragonal (P4₂/nmc) phase's energy over that of the polar phase in the film's named orientation, in meV per formula unit"}, {"quantity": "the best-oriented polar phase's energy over that of the polar phase in the film's named orientation, in meV per formula unit"}, {"quantity": "the polar phase's gap, in eV", "methods_and_checks": ["DFT, from structures that the learned potential PET-MAD proposed. Each semilocal functional has its own relaxations, and any other method is a single point on those of r²SCAN+rVV10. A film is a bulk cell, strained from its own composition's stress-free polar phase. The gap counts a defect's level. The nearest checks against measurements follow. The HSE06 gap, against a film of Hf0.5Zr0.5O2: 6% too high on 1 value (mark 10%). This met our marks."], "agreement": {"margin": 0.03, "all methods": {"on_each_pair's_order": {"agree": 2, "disagree": 0, "too_close_to_tell": 4}}, "r²SCAN against r²SCAN+rVV10": {"on_each_pair's_order": {"agree": 3, "disagree": 0, "too_close_to_tell": 3}, "mean_difference": 0.0375, "mean_absolute_difference_as_percent_of_the_mean_size": 0.8}, "PBEsol against r²SCAN+rVV10": {"on_each_pair's_order": {"agree": 2, "disagree": 0, "too_close_to_tell": 4}, "mean_difference": -0.583, "mean_absolute_difference_as_percent_of_the_mean_size": 11.8}, "LDA against r²SCAN+rVV10": {"on_each_pair's_order": {"agree": 2, "disagree": 0, "too_close_to_tell": 4}, "mean_difference": -0.615, "mean_absolute_difference_as_percent_of_the_mean_size": 12.5}}}, {"quantity": "the barrier to uniform reversal by the tetragonal structure, in meV per formula unit"}, {"quantity": "the barrier to uniform reversal across the cation planes, in meV per formula unit"}, {"quantity": "the barrier on the lowest free path found, in meV per formula unit"}, {"quantity": "the polarisation that reverses by the tetragonal structure, in μC/cm²", "methods_and_checks": ["DFT, from structures that the learned potential PET-MAD proposed. Each semilocal functional has its own relaxations, and any other method is a single point on those of r²SCAN+rVV10. A film is a bulk cell, strained from its own composition's stress-free polar phase. The nearest checks against measurements follow, for r²SCAN+rVV10. The polarisation by the tetragonal route, against spontaneous ones inferred from Y-doped HfO2 films: 12% off on 3 values (mark 20%). This met our marks. That polarisation, against √3 times the remanent one of (111) HfO2 films with Ce, Y or Zr: 2.1 times as large on 5 values (mark 20%); the changes are 46% off; 2 of 2 go the right way. This missed our marks. A remanent value counts only the part of a film that is polar and switches."], "agreement": {"margin": 0.3, "all methods": {"on_each_pair's_order": {"agree": 3, "disagree": 0, "too_close_to_tell": 3}}, "r²SCAN against r²SCAN+rVV10": {"on_each_pair's_order": {"agree": 5, "disagree": 0, "too_close_to_tell": 1}, "mean_difference": -2.4, "mean_absolute_difference_as_percent_of_the_mean_size": 5.0}, "PBEsol against r²SCAN+rVV10": {"on_each_pair's_order": {"agree": 3, "disagree": 0, "too_close_to_tell": 3}, "mean_difference": 0.625, "mean_absolute_difference_as_percent_of_the_mean_size": 1.3}, "LDA against r²SCAN+rVV10": {"on_each_pair's_order": {"agree": 3, "disagree": 0, "too_close_to_tell": 3}, "mean_difference": 3.67, "mean_absolute_difference_as_percent_of_the_mean_size": 7.7}}}, {"quantity": "the polarisation that reverses across the cation planes, in μC/cm²", "methods_and_checks": ["DFT, from structures that the learned potential PET-MAD proposed. Each semilocal functional has its own relaxations, and any other method is a single point on those of r²SCAN+rVV10. A film is a bulk cell, strained from its own composition's stress-free polar phase. The nearest checks against measurements follow, for r²SCAN+rVV10. The polarisation by the tetragonal route, against spontaneous ones inferred from Y-doped HfO2 films: 12% off on 3 values (mark 20%). This met our marks. That polarisation, against √3 times the remanent one of (111) HfO2 films with Ce, Y or Zr: 2.1 times as large on 5 values (mark 20%); the changes are 46% off; 2 of 2 go the right way. This missed our marks. A remanent value counts only the part of a film that is polar and switches."], "agreement": {"margin": 0.3, "all methods": {"on_each_pair's_order": {"agree": 2, "disagree": 1, "too_close_to_tell": 3}}, "r²SCAN against r²SCAN+rVV10": {"on_each_pair's_order": {"agree": 3, "disagree": 0, "too_close_to_tell": 3}, "mean_difference": 1.77, "mean_absolute_difference_as_percent_of_the_mean_size": 2.5}, "PBEsol against r²SCAN+rVV10": {"on_each_pair's_order": {"agree": 4, "disagree": 0, "too_close_to_tell": 2}, "mean_difference": -0.525, "mean_absolute_difference_as_percent_of_the_mean_size": 0.7}, "LDA against r²SCAN+rVV10": {"on_each_pair's_order": {"agree": 3, "disagree": 0, "too_close_to_tell": 3}, "mean_difference": -1.5, "mean_absolute_difference_as_percent_of_the_mean_size": 2.1}}}]}